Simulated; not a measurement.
{"formula": "FeTiO3", "space_group": "Cc", "property": "piezoelectric response", "method": {"name": "r²SCAN+U (U = 2.5 eV on Fe and 1.4 eV on Ti), from the Berry phases and stresses of strained cells, the Born charges and the vibrations at Γ, at 0 K, with those charges from Berry phases, and with the electronic permittivity in HSE06, in its magnetic order", "program": "dft", "known_error": "In our tests of r²SCAN on three crystals like wurtzite, d₃₃ was 2 to 20% from the measured one, and a soft crystal's coefficients, or those whose electrons' and atoms' parts largely cancel, can be much further off; none of those tests was on a magnet."}, "notes": ["Perturbation theory here doesn't take r²SCAN with spin, so the electronic permittivity, on which k² and g rest in part, is HSE06's. In our tests HSE06's electronic permittivity was 5% below the measured one in MnO, and 7 to 25% below PBEsol+U's in four oxides.", "The coefficients are the independent ones of one domain, in Voigt's notation, with x along a and y in the plane of a and b. e is for a held strain, and d for a free crystal. Both change sign in the inverted crystal.", "The remaining notes are on the crystal's structure and ground state.", "The measured crystal that matches it was made under high pressure, and may be only metastable at normal pressure.", "A real form can lie above another if it is made at high pressure or temperature. DFT can also misrank two forms, as r²SCAN puts rutile above anatase, and hcp Co above bcc.", "In our tests on oxides, the gap in r²SCAN with a U missed measured ones by 0.5 eV on average, and was about as often too wide as too narrow.", "r²SCAN+U can choose the wrong magnetic order, or give one to a crystal that really has none.", "With a U, an order of the d orbitals can distort a crystal far more than it really does."], "caution": "The crystal's structure or ground state is in some doubt; see the notes after the results.", "structure": {"cell": {"a": 8.855, "b": 5.16, "c": 5.444, "beta": 122.16}, "sites": [["Fe", "4a", 0, 0.2461, 0], ["Ti", "4a", 0.2087, 0.2448, 0.6403], ["O", "4a", 0.1236, 0.4367, 0.833], ["O", "4a", 0.2498, 0.0687, 0.3311], ["O", "4a", 0.4432, 0.3692, 0.8179]], "relaxed_in": "r²SCAN+U (U = 2.5 eV on Fe and 1.4 eV on Ti)", "starting_structure": "a measured one from the Crystallography Open Database"}, "values": {"largest_longitudinal_e_C_per_m2": 3.28, "largest_longitudinal_d_pC_per_N": 24.2, "largest_shear_d_pC_per_N": 45.0, "size_of_hydrostatic_d_pC_per_N": 8.8, "largest_longitudinal_g_mV_m_per_N": 75.8, "largest_thickness_coupling_k2_percent": 16.3, "largest_shear_thickness_coupling_k2_percent": 30.1, "largest_clamped_film_e31f_C_per_m2": 2.46, "largest_harvesting_figure_GPa": 21.2, "e_C_per_m2": {"e11": 1.26, "e12": -0.85, "e13": -0.06, "e15": 2.3, "e24": 2.27, "e26": -0.7, "e31": 0.99, "e32": 1.1, "e33": 2.12, "e35": 0.08}, "d_pC_per_N": {"d11": 11.2, "d12": -8.8, "d13": -0.8, "d15": 42.0, "d24": 38.4, "d26": -12.7, "d31": -0.4, "d32": 0.5, "d33": 8.6, "d35": 2.0}, "elastic_constants_GPa": {"C11": 329, "C12": 139, "C13": 128, "C22": 305, "C23": 114, "C33": 248, "C44": 61.7, "C55": 63.4, "C66": 80.3, "C15": -26.1, "C25": 8.7, "C35": -6.8, "C46": 8.2}}, "ground_state": {"method": "r²SCAN+U", "program": "dft", "energy_above_hull_meV_per_atom": 25, "magnetic_order": "antiferromagnetic"}, "notes_on_the_results": {"notes": ["The longitudinal e is largest in size along (x, y, z) = (0.79, 0.00, 0.61), at +3.28 C/m². Of that, −0.18 comes from the electrons with the atoms held, and +3.46 from the atoms' shifts.", "A plate's most nearly longitudinal thickness vibration has a coupling k² of up to 16.3%, with the plate's normal along (x, y, z) = (0.69, 0.00, 0.72). Along it, the static permittivity with the cell held is 24.7, and the stiffness against stretching is 238 GPa. A shear thickness vibration's k² is up to 30.1%, with the normal along (x, y, z) = (0.85, 0.53, −0.03). Its motion is along (x, y, z) = (0.28, −0.38, 0.88), with an e of 2.48 C/m² in size and a stiffness at zero field of 55.8 GPa. The static permittivity along that normal is 28.8.", "In a film that its substrate holds in the plane, the transverse coefficient e₃₁,f, which is the charge on its faces for a stretch in the plane, is up to 2.46 C/m² in size, with the film's normal along (x, y, z) = (0.79, 0.29, 0.54). With that normal, e₃₁,f is −2.46 C/m² for a stretch along (x, y, z) = (−0.39, −0.44, 0.81), against −1.33 for one across that. Of the −2.46, +0.34 comes from the electrons with the atoms held, and −2.80 from the atoms' shifts. The harvesting figure e₃₁,f²/ε is up to 21.2 GPa, with the normal along (x, y, z) = (0.72, 0.34, 0.60), where e₃₁,f is 2.43 C/m² in size and the film's relative permittivity is 31.5.", "In size, the largest longitudinal d is 24.2 pC/N, along (x, y, z) = (0.85, 0.00, 0.53). The largest voltage coefficient g of a plate with electrodes on its faces, which is d over the free crystal's permittivity, both along its normal, is 75.8 mV m/N, along (x, y, z) = (0.73, 0.00, 0.68). The largest shear coefficient of any cut is 45.0 pC/N in size, with the field along (x, y, z) = (0.89, 0.45, −0.04), and the shear in a plane that contains the field. The hydrostatic coefficient, which is the polarisation that an equal pressure on all sides gives, is 8.8 pC/N in size.", "For comparison, the crystal was relaxed again and calculated wholly in PBEsol, with a U of 3.5 eV on Fe. Its volume there is 1.3% smaller. Its gap on the k-mesh is then 1.62 eV. That gives a largest longitudinal e of 3.45 C/m² and d of 27.3 pC/N. That relaxation, and any run in PBEsol with phonons or Berry phases, count in this record's times, but not in its values.", "The remaining notes are on the crystal's structure and ground state.", "The crystal's relaxation began in space group R3c with 10 atoms in the primitive cell, and didn't keep that symmetry.", "The crystal lies 25 meV per atom above another structure of this formula, one from the Materials Project in space group P-1."]}, "run_times": {"this_property": ["r²SCAN+U finite-difference Γ-point phonons with their ground state (10 atoms, 135 k-points, spin-polarised): 8.4 min on 16 vCPUs (AMD EPYC).", "r²SCAN+U single point with Berry-phase polarisation, 40 runs (10 atoms, spin-polarised): from 17 s (6×6×6 k-mesh) to 59 s (294 k-points) on 16 vCPUs (AMD EPYC), summing to 19 min.", "HSE06 single point (10 atoms, 48 k-points, spin-polarised): 4.2 min on 16 vCPUs (AMD EPYC).", "HSE06 DFPT permittivity and Born charges with their ground state (10 atoms, 48 k-points, further k-points of its own for the field's response, spin-polarised): 4.1 min on 16 vCPUs (AMD EPYC).", "PBEsol+U single point, 4 runs (10 atoms, spin-polarised): from 8 s (48 k-points, light settings) to 22 s (96 k-points) on 4 vCPUs (Intel Xeon), summing to 58 s.", "PBEsol+U search for the lowest filling of the orbitals, 2 runs (10 atoms, 3×3×3 k-mesh, spin-polarised, light settings): 13 to 20 s each on 4 vCPUs (Intel Xeon).", "PBEsol+U relaxation (10 atoms, 96 k-points, spin-polarised, 9 steps): 62 s on 4 vCPUs (AMD EPYC).", "PBEsol+U relaxation (10 atoms, 384 k-points, spin-polarised, 2 steps): 25 s on 16 vCPUs (AMD EPYC).", "PBEsol+U single point with band energies, 3 runs (10 atoms, 384 k-points, spin-polarised): from 30 s (bands at 75 k-points) to 83 s (bands at 262 k-points) on 4 vCPUs, summing to 2.8 min.", "PBEsol+U DFPT Γ-point phonons, permittivity and Born charges with their ground state (10 atoms, 144 k-points, 384-point k-mesh for the field's response in a reduced basis, 768-point k-mesh for the sum of the electric susceptibility, spin-polarised): 7.7 min on 16 vCPUs (AMD EPYC).", "PBEsol+U single point with Berry-phase polarisation, 9 runs (10 atoms, 294 k-points, spin-polarised): 13 to 24 s each on 16 vCPUs (AMD EPYC), summing to 3.1 min.", "Together these used 13 vCPU-hours."]}}